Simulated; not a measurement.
{"formula": "TaV2Mo2", "space_group": "R-3m", "property": "Bader charges", "method": {"name": "r²SCAN, with Bader's analysis of the density", "program": "our DFT code", "known_error": "In our tests on over 100 crystals, our DFT code's and VASP's mean charges of an element differed by 0.01 e in the median, and by about 0.3 e at most, in perchlorates, where our DFT code's match a calculation with all the electrons."}, "notes": ["A Bader charge is not an oxidation state: in a salt it's usually smaller, and in an alloy it also counts how the atoms share the space.", "Our own script averages the atoms' charges, and gives any maximum of the density on a bond between two like atoms of a non-metal or metalloid to those atoms.", "Electrons between the atoms, as in an electride, count as an atom's unless the density has a maximum there.", "The values leave out spin–orbit coupling."], "values": {"mean_charges_e": {"Ta": 0.29, "V": 0.59, "Mo": -0.74}, "mean_basin_volumes_Å3": {"Ta": 16.2, "V": 11.6, "Mo": 18.1}}, "structure": {"cell": {"a": 4.354, "c": 13.827}, "sites": [["Ta", "3a", 0, 0, 0], ["V", "6c", 0, 0, 0.2052], ["Mo", "6c", 0, 0, 0.4044]], "relaxed_in": "r²SCAN", "starting_structure": "a calculated one from the Alexandria database"}, "ground_state": {"method": "r²SCAN", "program": "our DFT code", "energy_above_hull_meV_per_atom": 46, "magnetic_order": "none"}, "run_times": {"this_property": ["Our DFT code, r²SCAN single point with Bader charges (5 atoms, 1,600 k-points): 29 s on 4 vCPUs (AMD EPYC)."]}}